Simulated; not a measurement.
{"material": "amorphous SiO₂/largely crystalline HfO₂ with an oxide layer of 50% Ca and 50% Dy", "family": "dipole layers between amorphous silica and largely crystalline hafnia", "design": {"dopant": "Ca", "codopant": "Dy", "share": 50}, "added_cations_1e14_per_cm2": {"Ca": 3.63, "Dy": 3.63}, "method": "Learned potentials made this structure. NEP89 quenched the two films, and PET-MAD relaxed them, and then, with every mass set to 25 u, melted the middle of the stack at 5000 K, held it at 3200 K for 4.5 ps, cooled it to 1400 K in 9 ps and then to 100 K, and relaxed it. r²SCAN in our DFT code at 500 eV (PAW, Γ point, dipole correction) then relaxed it for up to 12 steps, towards 0.12 eV/Å. Atoms tagged 0 stayed where the potentials put them, and those tagged 2 moved as one body. The undoped stacks' and crystalline oxides' values were calculated beforehand in our DFT code, with the same PAW files. A threshold shift is the vacuum step of a blank, which is the same stack with a layer of HfO₂, less this stack's. The learned potential is poor for open 4f shells, so it melted Y in place of Dy, and only the DFT relaxation tells the two apart. There Dy is trivalent, with its 4f electrons held in the core, so their levels are left out of the gap.", "check_against_measurements": "This method missed its check: for six elements, differences between mean shifts were 0.32 V off, where 0.25 was allowed and predicting no change gives 0.44. That supports a large change's direction, and not its size. The other quantities are unchecked. No measured shift was compared for Ca. Measured with Dy alone, in other stacks: about −0.25 V from a 1 nm cap, of which an unknown share reached the interface (Van Elshocht et al., Journal of Vacuum Science and Technology B 27, 209, 2009).", "limits": "There is no silicon channel, gate metal or fixed charge, and the layer was put at the interface by hand. The potentials have no explicit long-range electrostatics. PET-MAD's energies favour large dipoles more than r²SCAN's do, so it probably exaggerates differences between layers. The slab's free faces can set its gap. The melt's height is fixed by an assumed volume for each oxide, which the added thickness mostly repeats.", "note": "This is one small glass. Its step scatters from glass to glass by 0.6 to 1.2 V, depending on the layer, so only the mean of many is a prediction. A state's shares are as our DFT code divides it among the atoms, and another division would give other shares.", "caution": "Some of these results are doubtful; see the notes after them.", "zero_of_the_shifts": "The blank only adds HfO₂ to HfO₂, which should shift nothing, yet its vacuum step lies 0.26 ± 0.05 V from that of the stack with no layer, for an unknown cause. So the zero of these shifts is unsure by about that much, and those from the blank were mostly more negative than the measured ones.", "threshold_shift_of_all_cells_V": {"mean": -0.68, "standard_error": 0.082, "cells": 128, "mean_from_the_stack_with_no_layer": -0.415}, "r2SCAN": {"vacuum_step_hafnia_less_silica_eV": -1.602, "slab_gap_eV": 3.462, "highest_filled_state_shares": {"O": 0.95, "Si": 0.01, "Hf": 0.03, "Dy": 0.01, "Ca": 0.0}, "lowest_empty_state_shares": {"O": 0.43, "Si": 0.0, "Hf": 0.53, "Dy": 0.01, "Ca": 0.03}, "threshold_shift_V": 0.626, "largest_force_left_eV_per_angstrom": 0.212, "dopants": {"Ca": {"effective_coordination_number": 5.38, "oxygen_bond_angstrom": 2.358, "share_of_its_oxygens_on_Si": 0.38, "share_of_its_oxygens_on_Hf": 0.67}, "Dy": {"effective_coordination_number": 5.88, "oxygen_bond_angstrom": 2.299, "share_of_its_oxygens_on_Si": 0.52, "share_of_its_oxygens_on_Hf": 0.57}}, "Si_O_Si_bridges": 40, "oxygens_on_one_Si": 16, "O_O_bonds": 0}, "structure_from_the_learned_potentials": {"cell_angstrom": [10.5, 10.5, 29.0], "elements": "O O O O O O Si O Si Si Si O O O O O Si Si Si O O O O O O Si Si Si O O O Si O O O O Si O O O O Si O O O O Si Si O O Si Si O O Si O O O O O Si Si Si Si O O O Si O O O Si O O Hf O O Hf O Hf O O O Hf O Hf O O O O Hf O Hf Hf Hf Hf O O O O O O Hf O O O Hf O Hf O O O O Hf O O Hf Hf O O O Hf O O Hf O Hf O O O Hf Hf O O O Hf Hf O O O O Hf O O O Dy O Dy Ca O O O Ca Dy Ca O O O O O Dy Ca", "tags": "101110011011010001010010011000100001011110010000100011110011111001010101211122122221221112212111211211222111121122221212211221122111221221112221111111111111111111", "positions_angstrom": [[8.033, 2.67, 9.956], [5.072, 6.774, 6.628], [5.754, 6.246, 10.125], [9.088, 4.746, 15.7], [0.312, 9.798, 13.013], [7.881, 7.636, 6.29], [1.552, 8.604, 6.633], [4.889, 8.808, 10.194], [3.989, 4.321, 12.419], [4.148, 9.952, 6.465], [7.234, 9.981, 11.554], [2.639, 5.346, 12.494], [2.979, 3.093, 6.535], [5.418, 4.801, 12.963], [3.766, 5.393, 8.357], [9.77, 1.144, 8.722], [4.413, 2.364, 6.766], [4.334, 9.925, 11.245], [8.202, 1.289, 9.126], [3.396, 2.994, 13.029], [1.189, 4.68, 8.117], [5.832, 3.13, 6.458], [8.216, 10.467, 12.708], [2.469, 7.542, 7.497], [9.342, 5.638, 5.569], [2.06, 6.578, 11.513], [3.134, 10.217, 16.358], [9.357, 4.074, 6.016], [6.7, 7.83, 8.482], [0.802, 9.751, 7.496], [1.069, 6.161, 10.269], [0.252, 5.694, 8.978], [4.373, 0.968, 5.918], [9.897, 6.681, 7.977], [2.63, 5.498, 6.034], [4.058, 4.261, 10.73], [3.447, 0.871, 8.92], [9.9, 3.093, 11.772], [0.826, 9.956, 10.201], [7.761, 4.648, 11.689], [7.247, 8.358, 11.124], [7.42, 2.819, 6.738], [1.883, 1.278, 8.736], [0.911, 5.136, 16.537], [0.444, 3.66, 5.928], [4.423, 2.023, 8.355], [1.805, 4.212, 6.66], [0.62, 0.262, 8.736], [1.302, 7.619, 12.398], [3.784, 10.035, 8.058], [9.432, 7.019, 6.437], [6.34, 7.835, 6.904], [3.387, 6.837, 10.62], [9.618, 4.782, 9.743], [6.172, 7.82, 10.014], [7.451, 6.016, 13.972], [8.34, 2.939, 5.33], [7.462, 1.465, 7.671], [6.215, 7.998, 19.49], [3.88, 0.76, 10.44], [7.052, 4.657, 13.153], [4.257, 5.666, 9.907], [0.137, 4.661, 15.148], [3.541, 6.37, 7.083], [8.438, 3.956, 7.414], [7.565, 0.137, 10.057], [2.795, 9.296, 5.76], [8.838, 3.818, 10.792], [5.598, 9.187, 6.34], [2.935, 9.584, 11.995], [0.24, 7.899, 5.894], [1.367, 10.15, 11.801], [7.767, 2.98, 21.652], [1.168, 4.56, 19.789], [2.352, 6.301, 19.611], [3.518, 10.119, 18.039], [7.766, 9.982, 21.652], [3.928, 1.227, 22.149], [5.829, 6.927, 16.876], [1.263, 6.476, 23.244], [7.81, 1.229, 23.609], [10.295, 6.478, 21.85], [10.294, 2.978, 21.852], [4.893, 4.884, 17.412], [2.558, 4.726, 23.62], [1.263, 2.976, 23.245], [0.824, 9.502, 18.41], [1.734, 0.459, 16.099], [1.328, 2.993, 17.797], [7.81, 4.728, 23.607], [6.517, 2.975, 23.239], [3.39, 8.208, 19.881], [9.18, 4.727, 22.136], [2.506, 2.962, 19.45], [7.565, 6.311, 15.951], [7.415, 9.673, 19.353], [0.117, 1.226, 23.665], [0.666, 6.747, 18.604], [8.703, 6.422, 17.781], [5.371, 1.225, 23.67], [8.955, 4.838, 19.961], [7.498, 3.297, 13.964], [1.263, 9.975, 23.245], [0.116, 4.728, 23.666], [2.517, 6.48, 21.663], [6.66, 1.799, 16.899], [10.384, 4.626, 18.27], [6.046, 9.719, 17.682], [5.142, 1.145, 18.015], [10.293, 9.976, 21.853], [0.65, 8.051, 15.923], [3.632, 4.732, 20.013], [5.041, 9.976, 21.857], [6.517, 6.475, 23.238], [2.558, 1.23, 23.621], [5.37, 8.225, 23.67], [4.708, 8.192, 18.049], [9.18, 1.227, 22.137], [1.109, 1.318, 19.666], [2.515, 2.981, 21.661], [7.768, 6.48, 21.652], [7.65, 6.413, 19.563], [3.475, 6.464, 17.893], [2.558, 8.229, 23.618], [3.93, 8.226, 22.147], [8.831, 8.22, 19.975], [10.043, 8.159, 17.56], [5.37, 4.726, 23.67], [7.809, 8.228, 23.606], [6.606, 4.475, 16.437], [2.214, 10.18, 19.636], [7.97, 2.956, 15.937], [0.116, 8.225, 23.666], [5.041, 2.976, 21.857], [9.086, 1.272, 15.509], [6.517, 9.975, 23.239], [9.181, 8.226, 22.136], [0.528, 3.182, 14.644], [8.784, 9.928, 17.872], [6.258, 5.111, 19.07], [5.042, 6.475, 21.855], [3.928, 4.726, 22.148], [2.515, 9.982, 21.662], [4.235, 3.007, 18.057], [6.599, 1.014, 19.516], [9.879, 1.438, 13.315], [3.513, 8.642, 16.101], [10.182, 7.913, 13.916], [7.469, 10.175, 15.903], [0.519, 5.895, 14.203], [3.706, 4.815, 15.806], [5.683, 10.269, 12.09], [1.642, 3.198, 11.366], [2.397, 6.601, 15.728], [7.376, 3.167, 19.388], [4.28, 0.821, 16.026], [3.718, 1.228, 19.972], [8.526, 8.096, 15.684], [1.31, 1.246, 12.064], [9.115, 3.022, 17.805], [0.077, 1.159, 17.459], [2.832, 2.696, 15.239]]}, "structure_after_r2SCAN": {"cell_angstrom": [10.5, 10.5, 29.0], "elements": "O O O O O O Si O Si Si Si O O O O O Si Si Si O O O O O O Si Si Si O O O Si O O O O Si O O O O Si O O O O Si Si O O Si Si O O Si O O O O O Si Si Si Si O O O Si O O O Si O O Hf O O Hf O Hf O O O Hf O Hf O O O O Hf O Hf Hf Hf Hf O O O O O O Hf O O O Hf O Hf O O O O Hf O O Hf Hf O O O Hf O O Hf O Hf O O O Hf Hf O O O Hf Hf O O O O Hf O O O Dy O Dy Ca O O O Ca Dy Ca O O O O O Dy Ca", "tags": "101110011011010001010010011000100001011110010000100011110011111001010101211122122221221112212111211211222111121122221212211221122111221221112221111111111111111111", "positions_angstrom": [[7.854, 2.716, 9.765], [5.072, 6.774, 6.628], [5.711, 6.173, 10.088], [8.889, 4.548, 15.338], [0.132, 9.554, 12.605], [7.881, 7.636, 6.29], [1.552, 8.604, 6.633], [4.847, 8.716, 10.159], [3.908, 4.149, 12.312], [4.148, 9.952, 6.465], [7.176, 9.853, 11.548], [2.518, 5.158, 12.45], [2.979, 3.093, 6.535], [5.321, 4.768, 12.73], [3.766, 5.393, 8.357], [9.77, 1.144, 8.722], [4.413, 2.364, 6.766], [4.287, 9.838, 11.198], [8.202, 1.289, 9.126], [3.34, 2.802, 12.863], [1.189, 4.68, 8.117], [5.832, 3.13, 6.458], [8.064, 10.109, 12.847], [2.469, 7.542, 7.497], [9.342, 5.638, 5.569], [2.013, 6.494, 11.544], [2.746, 10.076, 15.667], [9.357, 4.074, 6.016], [6.7, 7.83, 8.482], [0.802, 9.751, 7.496], [0.934, 6.341, 10.303], [0.252, 5.694, 8.978], [4.373, 0.968, 5.918], [9.897, 6.681, 7.977], [2.63, 5.498, 6.034], [3.952, 4.16, 10.633], [3.447, 0.871, 8.92], [9.634, 2.78, 11.57], [0.852, 9.863, 10.089], [7.696, 4.711, 11.346], [7.22, 8.263, 11.07], [7.42, 2.819, 6.738], [1.883, 1.278, 8.736], [0.731, 5.079, 15.766], [0.444, 3.66, 5.928], [4.423, 2.023, 8.355], [1.805, 4.212, 6.66], [0.62, 0.262, 8.736], [1.524, 7.421, 12.724], [3.784, 10.035, 8.058], [9.432, 7.019, 6.437], [6.34, 7.835, 6.904], [3.342, 6.73, 10.662], [9.757, 4.644, 9.736], [6.126, 7.733, 9.98], [7.387, 6.022, 13.516], [8.34, 2.939, 5.33], [7.462, 1.465, 7.671], [5.84, 7.868, 18.818], [3.893, 0.695, 10.427], [6.952, 4.637, 12.774], [4.215, 5.586, 9.905], [-0.178, 4.528, 14.506], [3.541, 6.37, 7.083], [8.438, 3.956, 7.414], [7.659, 0.159, 10.175], [2.795, 9.296, 5.76], [8.756, 3.736, 10.626], [5.598, 9.187, 6.34], [2.876, 9.462, 11.896], [0.24, 7.899, 5.894], [1.341, 10.069, 11.667], [7.403, 2.835, 20.968], [0.814, 4.415, 19.057], [1.993, 6.156, 18.923], [3.13, 9.966, 17.35], [7.402, 9.836, 20.969], [3.564, 1.082, 21.466], [5.476, 6.83, 16.225], [0.899, 6.33, 22.561], [7.446, 1.084, 22.926], [9.931, 6.332, 21.167], [9.93, 2.832, 21.169], [4.521, 4.787, 16.773], [2.194, 4.581, 22.937], [0.899, 2.83, 22.561], [0.466, 9.372, 17.779], [1.324, 0.3, 15.453], [0.955, 2.871, 17.066], [7.446, 4.583, 22.924], [6.153, 2.83, 22.556], [3.022, 8.09, 19.22], [8.816, 4.582, 21.453], [2.121, 2.832, 18.752], [7.233, 6.21, 15.476], [7.032, 9.553, 18.686], [-0.247, 1.081, 22.982], [0.291, 6.598, 17.968], [8.379, 6.279, 17.194], [5.007, 1.08, 22.987], [8.604, 4.716, 19.303], [7.362, 3.236, 13.492], [0.899, 9.83, 22.562], [-0.248, 4.582, 22.983], [2.153, 6.334, 20.98], [6.27, 1.678, 16.259], [10.021, 4.524, 17.525], [5.68, 9.601, 17.009], [4.753, 0.999, 17.353], [9.929, 9.831, 21.17], [0.285, 7.803, 15.328], [3.273, 4.577, 19.327], [4.677, 9.831, 21.174], [6.153, 6.33, 22.555], [2.194, 1.084, 22.938], [5.006, 8.08, 22.986], [4.329, 8.075, 17.383], [8.816, 1.081, 21.454], [0.772, 1.193, 19.0], [2.151, 2.836, 20.978], [7.404, 6.335, 20.968], [7.274, 6.276, 18.931], [3.144, 6.348, 17.249], [2.194, 8.083, 22.935], [3.566, 8.081, 21.464], [8.466, 8.081, 19.299], [9.687, 8.034, 16.966], [5.006, 4.581, 22.986], [7.445, 8.082, 22.923], [6.31, 4.381, 15.875], [1.879, 10.035, 18.968], [7.654, 2.832, 15.461], [-0.248, 8.08, 22.983], [4.677, 2.831, 21.174], [8.828, 1.194, 15.088], [6.153, 9.83, 22.556], [8.817, 8.081, 21.453], [0.349, 3.076, 14.018], [8.432, 9.851, 17.279], [5.892, 4.978, 18.443], [4.678, 6.33, 21.172], [3.564, 4.58, 21.465], [2.151, 9.837, 20.979], [3.797, 2.875, 17.299], [6.205, 0.879, 18.861], [9.784, 1.174, 13.093], [3.166, 8.519, 15.398], [9.703, 7.745, 13.433], [7.152, 10.077, 15.211], [-0.186, 5.625, 13.35], [3.486, 4.778, 15.115], [5.631, 10.16, 12.062], [1.344, 3.224, 11.625], [2.124, 6.565, 14.778], [6.992, 3.032, 18.768], [3.895, 0.685, 15.383], [3.371, 1.09, 19.275], [8.209, 8.011, 15.23], [1.284, 1.124, 12.027], [8.753, 2.848, 17.312], [-0.303, 0.994, 16.925], [2.502, 2.631, 14.98]]}, "notes_on_the_results": {"known_limit": "Where our DFT code holds a lanthanide's 4f shell in the core, it uses pslibrary's PAW files with an added f projector. That projector was set by agreement with VASP, so a repeat in VASP isn't wholly independent. "}, "run_times": ["melt and quench of 2 cells with the learned potential PET-MAD, 64 runs (162 atoms): 2,986 to 5,353 s each on 4 vCPUs (AMD EPYC, Intel Xeon).", "r²SCAN relaxation in our DFT code, 128 runs (162 atoms): 137 to 1,012 s each on 16 vCPUs (AMD EPYC, Intel Xeon).", "HSE06 single point in our DFT code, 4 runs (162 atoms): 480 to 729 s each on 16 vCPUs (AMD EPYC)."]}